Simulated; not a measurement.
{"formula": "KAsSe2", "space_group": "Cc", "property": "relaxed structure and ground state", "method": {"name": "r²SCAN", "program": "VASP 6.6.1", "in_general": "The crystal is relaxed with density functional theory in VASP, a plane-wave PAW code, using r²SCAN, a meta-GGA functional, with spin. DFT starts from a learned potential's guess (PET-MAD or PET-OMat) where that lies near the starting structure, and from the starting structure too where the guess goes far. A few collinear magnetic orders are tried wherever a moment survives, and the relaxation keeps the starting symmetry unless such an order lowers it. All this is at 0 K, for perfectly ordered crystals, without zero-point energy, spin–orbit coupling, a Hubbard U or long-range dispersion forces. VASP gives the energies, forces and stresses, and our own optimiser moves the atoms and the cell, with the stress corrected for the finite cutoff.", "caveats": ["It is sometimes given in P1, a subgroup of this structure's Cc."]}, "structure": {"cell": {"a": 7.841, "b": 10.75, "c": 12.761, "beta": 108.08}, "sites": [["K", "4a", 0, 0.0195, 0], ["K", "4a", 0.0615, 0.2782, 0.7607], ["As", "4a", 0.0115, 0.4252, 0.4418], ["As", "4a", 0.0709, 0.3476, 0.1738], ["Se", "4a", 0.306, 0.4884, 0.2098], ["Se", "4a", 0.3464, 0.2215, 0.0002], ["Se", "4a", 0.3472, 0.0492, 0.7441], ["Se", "4a", 0.3874, 0.1231, 0.4799]], "relaxed_in": "r²SCAN", "starting_structure": "a calculated one from the Materials Project", "before_relaxation": {"space_group": "Cc", "cell": {"a": 7.836, "b": 10.796, "c": 12.763, "beta": 107.81}, "sites": [["K", "4a", 0, 0.014, 0], ["K", "4a", 0.0596, 0.2744, 0.7615], ["As", "4a", 0.0119, 0.4261, 0.4442], ["As", "4a", 0.0746, 0.3511, 0.1783], ["Se", "4a", 0.3071, 0.4932, 0.2112], ["Se", "4a", 0.3431, 0.2189, 0.0012], ["Se", "4a", 0.3488, 0.0459, 0.7471], ["Se", "4a", 0.3921, 0.1241, 0.4842]]}}, "values": {"volume_Å3_per_atom": 31.95, "density_g_per_cm3": 3.53, "formation_energy_eV_per_atom": -0.728, "cohesive_energy_eV_per_atom": 2.92, "band_gap_eV": 1.85, "least_direct_gap_eV": 1.93, "magnetic_order": "none"}, "measured": ["Measured at an unlisted temperature: a = 7.750 Å, b = 10.576 Å, c = 12.627 Å and β = 107.87° (Sheldrick and Häusler, Zeitschrift für anorganische und allgemeine Chemie 561, 139, 1988; COD 1540955). The relaxed volume is 3.8% larger. In the measured cell, the relaxed fractional coordinates put every atom within 0.07 Å of its measured place."], "notes_on_the_results": {"notes": ["Relaxed KAsSe₂: space group Cc, 16 atoms in the primitive cell, 31.95 Å³ per atom, 3.53 g/cm³", "Neighbours: K1 has 7 Se at 3.42 to 3.93 Å and 2 As at 3.72 and 4.11 Å [1 more As at 4.34 Å]. K2 has 7 Se at 3.23 to 3.63 Å and 1 As at 3.90 Å [1 more As at 4.03 Å]. As1 has 3 Se (1 at 2.31, 1 at 2.45 and 1 at 2.47 Å) and 1 K at 3.72 Å. As2 has 3 Se (1 at 2.32 and 2 at 2.47 Å) and 3 K (1 at 3.90, 1 at 4.11 and 1 at 4.18 Å). Se1 and Se2 have 1 As at 2.31 to 2.32 Å and 4 K at 3.23 to 3.54 Å. Se3 and Se4 have 2 As at 2.45 to 2.47 Å (97 to 100° apart) and 3 K at 3.34 to 3.93 Å.", "Formation energy: −0.728 eV per atom, from bcc K (space group Im-3m), black As (space group Cmce, not its usual form) and trigonal Se (space group P3_121).", "Magnetism: no moments survive from a start with parallel spins.", "Band gap (r²SCAN): 1.85 eV, indirect, from a point near k = (0, 0.35, 0) to a point near k = (0.02, 1, −0.17). The least direct gap is 1.93 eV, at a point near k = (0.02, 1, −0.17). Here k is in the reciprocal axes of the conventional cell."]}, "run_times": {"this_calculation": ["The learned potential PET-MAD, first guess at the structure, which DFT may not use (16 atoms): 12 s on 4 vCPUs (Intel Xeon).", "VASP, r²SCAN single point (16 atoms, 12 k-points, spin-polarised, light settings): 4.3 min on 4 vCPUs (AMD EPYC).", "VASP, r²SCAN single point (16 atoms, 45 k-points): 3.1 min on 16 vCPUs (AMD EPYC).", "The learned potential PET-OMat, finite-difference Hessian to precondition DFT's relaxation (16 atoms): 15 s on 4 vCPUs (Intel Xeon).", "VASP, r²SCAN relaxation (16 atoms, 12 k-points, 4 steps): 4.7 min on 16 vCPUs (AMD EPYC).", "VASP, r²SCAN single point with band energies (16 atoms, 24 k-points, bands at 86 k-points): 9.8 min on 16 vCPUs (AMD EPYC).", "Together these used 5.0 vCPU-hours."]}}